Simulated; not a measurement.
{"formula": "WP2O7", "space_group": "P2_1", "property": "magnetic ordering temperature, exchange couplings and magnons", "method": {"name": "r²SCAN+U (U = 3 eV on W) fit to collinear orders' energies, with a classical Monte Carlo", "program": "The DFT code and UppASD 6.0.2", "known_error": "On oxides and fluorides with a U it was mostly too low, and came within a quarter of the measured ordering temperature for 7 of 9 in our first test but only 1 of 11 in a second, where it gave 0.1 to 2 times the measured one, and it was far too high for a ferromagnetic iodide."}, "notes": ["These values belong to the calculated collinear order, which may well not be the real one, and another order would have others.", "The couplings are from the energies of collinear orders, with the relaxed crystal held. 17 runs were made, in cells of up to 40 atoms. The k-meshes have 20 to 40 points.", "The Curie–Weiss temperature is much rougher than an ordering temperature, and can have the wrong sign where couplings compete.", "A coupling's neighbours are the number of such pairs that an atom of its first site has, on average.", "With the same couplings, quantum spins S would have mean-field and Curie–Weiss temperatures (S + 1)/S times as large as these classical ones.", "With a U the couplings and magnons may still be too strong. Classical spins order too low, which can hide that in the temperature.", "The values leave out spin–orbit coupling.", "The remaining notes are on the crystal's structure and ground state.", "The gap in r²SCAN+U may be too narrow, but a U on Mo or W can also open a gap in a crystal that is really a metal.", "The magnetic orders were compared without spin–orbit coupling, which is strong on W, and can change which is lowest.", "r²SCAN+U can choose the wrong magnetic order, or give one to a crystal that really has none."], "caution": "The crystal's structure or ground state is in some doubt; see the notes after the results.", "values": {"curie_temperature_K": 6.5, "mean_field_temperature_K": 10, "curie_weiss_temperature_K": 10, "model_keeps_the_order": true, "magnon_bandwidth_meV": 5.0, "spin_wave_stiffness_meV_Å2": 9.4, "exchange_stiffness_pJ_per_m": 0.05, "mean_spins_with_what_they_induce_μB": {"W": 2.0}, "chief_couplings": [{"pair": "W–W", "distance_Å": 4.93, "neighbours": 2, "J_meV": 0.81}, {"pair": "W–W", "distance_Å": 5.33, "neighbours": 2, "J_meV": 0.16}, {"pair": "W–W", "distance_Å": 5.79, "neighbours": 2, "J_meV": 0.31}, {"pair": "W–W", "distance_Å": 6.37, "neighbours": 2, "J_meV": 0.04}, {"pair": "W–W", "distance_Å": 6.43, "neighbours": 2, "J_meV": -0.01}, {"pair": "W–W", "distance_Å": 7.03, "neighbours": 2, "J_meV": -0.04}, {"pair": "W–W", "distance_Å": 7.33, "neighbours": 2, "J_meV": 0.02}]}, "structure": {"cell": {"a": 4.927, "b": 8.355, "c": 7.032, "beta": 106.75}, "sites": [["W", "2a", 0.219, 0, 0.2288], ["P", "2a", 0.2359, 0.7363, 0.6109], ["P", "2a", 0.3852, 0.3106, 0.0026], ["O", "2a", -0.0089, 0.6797, 0.6843], ["O", "2a", 0.1349, 0.838, 0.4294], ["O", "2a", 0.1475, 0.4328, 0.9628], ["O", "2a", 0.2869, 0.1399, 0.004], ["O", "2a", 0.4233, 0.8534, 0.7788], ["O", "2a", 0.4245, 0.5955, 0.5889], ["O", "2a", 0.4342, 0.8273, 0.14]], "relaxed_in": "r²SCAN+U (U = 3 eV on W)", "starting_structure": "a calculated one from the Alexandria database"}, "ground_state": {"method": "r²SCAN+U", "program": "dft", "energy_above_hull_meV_per_atom": 0, "magnetic_order": "ferromagnetic", "kind_of_order_is_decided_in_this_method": false}, "notes_on_the_results": {"notes": ["They are fitted to E = −Σ J e·e over pairs of unit vectors, so a positive J favours parallel spins. There are 7 couplings, out to 7.3 Å, which take in those of longer bonds. The fit misses the energies by 0.00 meV per spin, where those energies span 2.5 meV per spin.", "All of one atom's couplings add up to: W +2.60 meV.", "In the model this order is stable against every small turn, so no spiral, canting or other order lies lower.", "The magnons are from linear spin-wave theory without anisotropy. Their stiffness is the geometric mean of three principal values that run from 4.4 to 21 meV Å².", "The remaining notes are on the crystal's structure and ground state.", "The magnetic order is undecided, since the lowest states are too close to rank with confidence.", "The gap depends on the order: in r²SCAN+U and on the same k-points, another state, with opposed spins and no net moment, has a gap that is 0.08 eV wider."]}, "run_times": {"this_property": ["r²SCAN+U single point, 16 runs (spin-polarised): from 12 s (20 atoms, 40 k-points) to 26 s (40 atoms, 24 k-points) on 16 vCPUs (AMD EPYC), summing to 5.4 min.", "r²SCAN+U single point (20 atoms, 40 k-points, spin-polarised): 32 s on 4 vCPUs (AMD EPYC).", "UppASD, classical Heisenberg Monte Carlo temperature scan with the model's ground state and spin waves (2 spins and 14 couplings per cell, supercells of some thousands of spins): 19 s on 16 vCPUs (Intel Xeon).", "Together these used 93 vCPU-minutes."]}}